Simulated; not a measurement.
{"formula": "C3H5NO2SZn", "space_group": "P2_12_12_1", "property": "Bader charges", "method": {"name": "r²SCAN+rVV10, with Bader's analysis of the density", "program": "our DFT code", "known_error": "In our tests on over 100 crystals, our DFT code's and VASP's mean charges of an element differed by 0.01 e in the median, and by about 0.3 e at most, in perchlorates, where our DFT code's match a calculation with all the electrons."}, "notes": ["Sites are numbered by element in the order of the structure's list, and are given only where an element's atoms differ by 0.05 e or more.", "A Bader charge is not an oxidation state: in a salt it's usually smaller, and in an alloy it also counts how the atoms share the space.", "Our own script averages the atoms' charges, and gives any maximum of the density on a bond between two like atoms of a non-metal or metalloid to those atoms.", "The remaining notes are on the crystal's structure and ground state.", "The gap in r²SCAN+rVV10 is typically 20 to 30% too narrow, by our tests."], "values": {"mean_charges_e": {"N": -1.14, "H": 0.21, "Zn": 1.12, "C": 0.65, "O": -1.26, "S": -0.49}, "charges_of_unlike_sites_e": {"H1": 0.43, "H2": 0.07, "H3": 0.06, "H4": 0.07, "H5": 0.45, "C1": -0.09, "C2": 0.34, "C3": 1.71}, "mean_basin_volumes_Å3": {"N": 11.7, "H": 4.5, "Zn": 11.9, "C": 6.5, "O": 15.7, "S": 24.2}}, "structure": {"cell": {"a": 5.931, "b": 8.739, "c": 9.35}, "sites": [["N", "4a", 0.1788, 0.2069, 0.24], ["H", "4a", 0.0204, 0.2256, 0.2774], ["H", "4a", 0.1342, 0.3672, 0.7242], ["H", "4a", 0.1936, 0.1933, 0.6341], ["H", "4a", 0.162, 0.8231, 0.9396], ["H", "4a", 0.1891, 0.0916, 0.2251], ["Zn", "4a", 0.2295, 0.3221, 0.0505], ["C", "4a", 0.0815, 0.2487, 0.7105], ["C", "4a", 0.1582, 0.7439, 0.8486], ["C", "4a", 0.2277, 0.5861, 0.9028], ["O", "4a", 0.0966, 0.5228, 0.9941], ["O", "4a", 0.094, 0.4706, 0.358], ["S", "4a", 0.1083, 0.1454, 0.88]], "relaxed_in": "r²SCAN+rVV10", "starting_structure": "a measured one from the Crystallography Open Database"}, "ground_state": {"method": "r²SCAN+rVV10", "program": "our DFT code", "energy_above_hull_meV_per_atom": 161, "magnetic_order": "none"}, "run_times": {"this_property": ["Our DFT code, r²SCAN+rVV10 single point with Bader charges (52 atoms, 90 k-points): 36 s on 16 vCPUs (AMD EPYC)."]}}